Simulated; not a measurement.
{"formula": "YAu2Zn6", "space_group": "P4/mmm", "property": "Mössbauer parameters", "of": {"nucleus": "197Au"}, "method": {"name": "r²SCAN", "program": "dft", "known_error": "Those of linear gold(I) were 11 to 38% too small, and those of square-planar gold(III) up to 1.9 mm/s off, most of all where the measured one is near zero."}, "notes": ["Spin–orbit coupling is left out, which can move the gradients at and beside Au. In our tests it moved some heavy elements' by next to nothing, and Bi's in Bi₂Se₃ by over half.", "The line was fitted to shifts from −1.47 to +2.45 mm/s, so one outside that range may be further off."], "values": {"sites": {"Au": {"isomer_shift_mm_per_s": null, "quadrupole_splitting_mm_per_s": -1.73, "Vzz_1e21_V_per_m2": -16.4, "asymmetry": 0, "Vzz_axis": "along c (towards a neighbouring Au)"}}}, "structure": {"cell": {"a": 3.892, "c": 10.08}, "sites": [["Y", "1a", 0, 0, 0], ["Au", "2h", 0.5, 0.5, 0.1363], ["Zn", "1b", 0, 0, 0.5], ["Zn", "1d", 0.5, 0.5, 0.5], ["Zn", "4i", 0, 0.5, 0.3135]], "relaxed_in": "r²SCAN", "starting_structure": "a calculated one from the Alexandria database"}, "ground_state": {"method": "r²SCAN", "program": "dft", "energy_above_hull_meV_per_atom": 55, "magnetic_order": "none"}, "notes_on_the_results": {"notes": ["The parameters are for atoms at rest. Velocities are for the γ ray of 77.3 keV. The splitting has the sign of eQVzz, for the ground level's tabulated quadrupole moment Q of +547 mb (Stone, IAEA, INDC(NDS)-0833, 2021).", "At Au the isomer shift comes out as +4.64 mm/s.", "By Löwdin's projections in the DFT code, Au's d orbitals hold 9.68 electrons, and dxy + dx²−y² − (dxz + dyz)/2 − dz² is +0.01, with z along the axis of Vzz. These counts move charge from anions to cations, so they compare only between sites with like neighbours, and to about 0.03 electron. A positive imbalance makes Vzz more positive, but uneven p orbitals, which aren't counted, often outweigh it.", "The isomer shift is against a source in Pt, from the density at the nucleus by a straight line that is fitted to the measured shifts of 12 sites. It misses those by nearly a fifth of their range, so the shift isn't given as a value."]}, "run_times": {"this_property": ["r²SCAN single point with electric field gradients (9 atoms, 2,560 k-points): 38 s on 4 vCPUs (Intel Xeon).", "r²SCAN single point with electric field gradients on a coarser k-mesh as a check (9 atoms, 1,280 k-points): 86 s on 4 vCPUs (Intel Xeon).", "r²SCAN single point (9 atoms, 588 k-points): 24 s on 4 vCPUs (AMD EPYC).", "Together these used 9.9 vCPU-minutes."]}}